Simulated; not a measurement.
{"formula": "CeRh2As2", "space_group": "P4/nmm", "property": "magnetic moments under pressure", "method": {"name": "r²SCAN, from cells of slightly less and more volume with the shape and atoms relaxed, at 0 K", "program": "dft", "known_error": "In our tests of r²SCAN on three strongly magnetic metals, the net moment's fall with pressure was within 12% of the measured one in two of them, but three times too small in YFe₂, and in 29 crystals whose d ln m/d ln V was 1 or more, another meta-GGA found no magnetic order in half, and typically differed by a factor of two in the rest."}, "notes": ["The remaining notes are on the crystal's structure and ground state.", "r²SCAN leaves the 4f electron of trivalent Ce at the Fermi level, which can make an insulator a metal. A partly filled 4f shell has several states in r²SCAN, and a calculation can end in one that is up to 0.1 eV per atom above the lowest.", "r²SCAN can give a metal moments that are too large, or that the real one lacks, and can choose the wrong order."], "caution": "Some of these results are doubtful; see the notes after them.", "structure": {"origin_choice": 2, "cell": {"a": 4.324, "c": 9.763}, "sites": [["Ce", "2c", 0.25, 0.25, 0.2555], ["Rh", "2a", 0.75, 0.25, 0], ["Rh", "2c", 0.25, 0.25, 0.6166], ["As", "2b", 0.75, 0.25, 0.5], ["As", "2c", 0.25, 0.25, 0.8657]], "relaxed_in": "r²SCAN", "starting_structure": "a calculated one from the Materials Project"}, "values": {"log_moment_slope_with_log_volume": 1.94, "hydrostatic_bulk_modulus_GPa": 138}, "ground_state": {"method": "r²SCAN", "program": "dft", "energy_above_hull_meV_per_atom": 0, "magnetic_order": "ferrimagnetic"}, "notes_on_the_results": {"notes": ["With 2% less and more volume (steps of 0.02 in ln V), and the shape and atoms relaxed, in the same magnetic order, the pressure changes by +2.90 and −2.64 GPa, which is a bulk modulus of 138 GPa. Each 1% of volume changes a by 0.39% and c by 0.23%.", "The integral of the spin density's size, which is 0.29 μB per atom, changes by −4.05% when squeezed and by +3.70% when stretched, so d ln m/d ln V is 1.94. The net moment changes by −0.031 and +0.028 μB per formula unit.", "Its elastic constants didn't settle whether the structure is mechanically stable, and these results are for it with its symmetry kept."]}, "run_times": {"this_property": ["r²SCAN relaxation in a fixed cell, 7 runs (10 atoms, 486 k-points, spin-polarised): from 2.1 min (2 steps) to 3.7 min (6 steps) on 16 vCPUs (AMD EPYC), summing to 20 min."]}}